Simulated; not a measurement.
{"formula": "Na2Er2B2TeO10", "space_group": "P2_1/c", "property": "band gap", "method": {"name": "HSE06, without phonons or spin–orbit coupling, but for the values that name the coupling", "program": "our DFT code"}, "notes": ["Real 4f levels can lie within the gap, and absorb light below it.", "Coordinates of k are in the reciprocal axes of the conventional cell.", "The remaining notes are on the crystal's structure and ground state.", "Er is calculated as trivalent, with its 4f electrons held in the core, so their moment and levels are left out. Its PAW file is pslibrary's, regenerated with an added f projector that was set by agreement with VASP.", "The ground state's values with spin–orbit coupling are our DFT code's without it, plus the changes that VASP finds in r²SCAN, since our DFT code can't add it with our PAW files that hold 4f electrons in the core."], "caution": "Some of these results are doubtful; see the notes after them.", "structure": {"cell": {"a": 6.267, "b": 9.862, "c": 6.685, "beta": 103.7}, "sites": [["Na", "4e", 0.414, 0.1106, 0.8308], ["Er", "4e", 0.1263, 0.6667, 0.0225], ["B", "4e", 0.3372, 0.0998, 0.372], ["Te", "2a", 0, 0, 0], ["O", "4e", 0.006, 0.1508, 0.8219], ["O", "4e", 0.1609, 0.6167, 0.3628], ["O", "4e", 0.1975, 0.0609, 0.4905], ["O", "4e", 0.2915, 0.0615, 0.1622], ["O", "4e", 0.4794, 0.6726, 0.0542]], "relaxed_in": "r²SCAN", "starting_structure": "a measured one from the Crystallography Open Database"}, "values": {"band_gap_eV": 5.05, "gap_type": "indirect", "valence_top_at": "zone-boundary point k = (0, 0.5, 0.5)", "conduction_bottom_at": "Γ", "least_direct_gap_eV": 5.1, "least_direct_gap_at": "Γ", "band_gap_with_spin_orbit_eV": 5.05, "least_direct_gap_with_spin_orbit_eV": 5.1}, "ground_state": {"method": "r²SCAN", "program": "our DFT code", "energy_above_hull_meV_per_atom": 0, "band_gap_eV": 3.92, "band_gap_with_spin_orbit_eV": 3.92, "magnetic_order_without_4f_moments": "none"}, "notes_on_the_results": {"notes": ["Spin–orbit coupling doesn't change the gap in VASP's r²SCAN on this structure, and so is taken not to change HSE06's. That is only an estimate. The least direct gap with it is estimated in the same way. The coupling can't be added in our DFT code, since our PAW files with 4f electrons in the core are only scalar-relativistic."], "on_the_method": {"known_error": "In our tests on crystals other than halides to which it gave 4 to 6 eV, HSE06 missed 14 measured band gaps by 0.4 eV on average, nearly always too narrow, and 28 edges of absorption by as much, either way."}}, "run_times": {"this_property": ["Our DFT code, HSE06 single point with band energies (34 atoms, 12 k-points, bands at 6 k-points): 3.1 min on 16 vCPUs (AMD EPYC)."]}}